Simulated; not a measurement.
{"formula": "ScZr5Rh6", "space_group": "Cmmm", "property": "electric field gradients and quadrupole couplings", "method": {"name": "r²SCAN", "program": "dft", "known_error": "In our tests on 74 crystals, 83 quadrupole couplings of various elements lay typically 10% from the measured ones, and within 25% four times in five, though small ones can be far off."}, "notes": ["The gradients are for atoms at rest. Vzz is the tensor's principal value of largest size. A coupling is the size of eQVzz/h, for the isotope's tabulated quadrupole moment Q (Stone, IAEA, INDC(NDS)-0833, 2021). A site's number counts its element's sites in the structure's order."], "caution": "Some of these results are doubtful; see the notes after them.", "values": {"sites": {"Sc": {"Vzz_1e21_V_per_m2": 0.49, "asymmetry": 0.08, "Vzz_axis": "along c", "isotope": "45Sc", "quadrupole_coupling_size_MHz": 2.62, "highest_NQR_line_MHz": 0.561}, "Zr1": {"Vzz_1e21_V_per_m2": 2.08, "asymmetry": 0.49, "isotope": "91Zr", "quadrupole_coupling_size_MHz": 8.86, "highest_NQR_line_MHz": 2.55}, "Zr2": {"Vzz_1e21_V_per_m2": 0.93, "asymmetry": 0.03, "isotope": "91Zr", "quadrupole_coupling_size_MHz": 3.94, "highest_NQR_line_MHz": 1.18}, "Zr3": {"Vzz_1e21_V_per_m2": 1.02, "asymmetry": 0.46, "isotope": "91Zr", "quadrupole_coupling_size_MHz": 4.34, "highest_NQR_line_MHz": 1.25}, "Rh1": {"Vzz_1e21_V_per_m2": 0.95, "asymmetry": 0.78}, "Rh2": {"Vzz_1e21_V_per_m2": -0.9, "asymmetry": 0.68}}}, "structure": {"cell": {"a": 4.674, "b": 14.031, "c": 6.405}, "sites": [["Sc", "2a", 0, 0, 0], ["Zr", "2d", 0, 0, 0.5], ["Zr", "4i", 0, 0.3349, 0], ["Zr", "4j", 0, 0.3335, 0.5], ["Rh", "4l", 0, 0.5, 0.2507], ["Rh", "8n", 0, 0.167, 0.25]], "relaxed_in": "r²SCAN", "starting_structure": "a calculated one from the Alexandria database"}, "ground_state": {"method": "r²SCAN", "program": "dft", "energy_above_hull_meV_per_atom": 62, "magnetic_order": "none"}, "notes_on_the_results": {"notes": ["At Sc, a coarser mesh of k-points changes the gradient by 11%.", "At Zr1, Zr2, Zr3, Rh1 and Rh2, a coarser mesh of k-points may change the gradient by up to a quarter, or by 0.04 × 10²¹ V/m² where it is small."]}, "run_times": {"this_property": ["r²SCAN single point with electric field gradients, 2 runs (12 atoms): 10 s (432 k-points) and 18 s (900 k-points) on 16 vCPUs (AMD EPYC)."]}}